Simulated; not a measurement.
{"series": "Guests put into the same voids of amorphous Ta₅₀C₂₅N₂₅, in which only the guest changes", "guest": "W", "host": "amorphous Ta₅₀C₂₅N₂₅", "what": "One extra W atom, put in turn into each cell's roomiest void and the roomiest that lies 4.5 Å or more from that, and the lowest way that was found out of the place in which it comes to rest. That can be the site of a host atom, which it has pushed away. These are single hops, often uphill or with neighbours moving too, and not a path across the film.", "method": "Plane-wave PAW DFT in our DFT code, in neutral cells at the host's own lattice, with a Gaussian smearing of 0.1 eV and no vibrational terms. r²SCAN relaxed the atoms to about 0.025 eV/Å, and ran climbing-image elastic bands to 0.06, at the one k-point (¼, ¼, ¼) and without the program's default test that a top has only one unstable direction. Its energies are single points with a search for lower electronic states, on a shifted 2×2×2 mesh, with a smooth cutoff centred on 510 eV, and are extrapolated to no smearing. PBEsol and RPBE have the same structures, scaled to the host's volume in that functional, with no relaxation or search of their own, so a very low barrier can come out negative. They start from r²SCAN's state, or for a foreign guest from V to Ni afresh, with a moment on it.", "search": "The learned potential PET-MAD-S 1.6 let the guest fall, up to six times, to any lower state that it found within 2 Å or behind a barrier under 0.3 eV. It then pulled it in up to 16 directions until it rested in a well 2 Å or more away, and relaxed up to six of those paths. r²SCAN ran up to four of the lowest. From r²SCAN's start, another learned potential then made bands to up to 32 points around the guest, and r²SCAN ran up to three of the lowest. Where r²SCAN met a lower start, both searches proposed again from there, for up to six rounds in all. r²SCAN's lowest band from the last start that moves the guest 1.8 Å or more is given, with any that ends in a well preferred. In 2 of the voids a like guest's result pointed to a much lower path or site, so its path, or its whole structure with this guest in its place, was tried too, with more rounds from any lower start. ", "definitions": "The solution energy is the cell's with the guest, less the host's and that of an atom of the guest's element. Where the host relaxed to a lower state once the guest was taken out, that state is the reference (host_settled_by_eV). The barrier is the path's top over its start, and the top over the element is the sum of those two. Any settling of the glass along the path counts in its top and end. Where the guest's resting place includes the chief moves of a still lower state, which the same cell reached once a guest was taken out in another run, that one is the reference (host_settled_in_another_run_by_eV). An element's reference is its crystal, relaxed in each functional: body-centred cubic W. A rate is (kT/h) exp(−barrier/kT), with that prefactor assumed, for a guest that is already at the start. It ignores the hop back, and so is no rate of diffusion. Neighbours lie within 0.45 Å of the sum of the two covalent radii. Charges and volumes are Bader's, and are null where the program warned of unstable basins at or beside the guest, and for Be, whose charges proved erratic. Moments are Hirshfeld's, and in a host that is otherwise no magnet a small one on the cell alone may be an artefact. atoms_near lists those within 3.6 Å of the guest, by their x, y and z from it in Å. band is at the one k-point, and gives each image's distance of the guest from its start in Å, and its energy in eV. Of the other bands, an unfinished one was usually stopped as too high, so its top is no saddle, and one to no well ends under 0.05 eV below its top. band's_warnings are the program's own codes. estimated_change_at_a_relaxed_volume_eV comes from the pressures and the bulk modulus, and isn't included in any value.", "lab_check": "This missed its check. It rests on three loose measurements of Cu's activation energy, with a mark of 25% on average. The last probably includes the energy of solution, and our mean top over the element is 58% under it. We found no value that we could use for amorphous Ta–N, Ta–Si–N, Ti–Si–N, W–N or a carbide. In 32 scored cases in metallic glasses the same barrier was on average 53% off, and too low in all. So these single hops' barriers and rates shouldn't be taken for those of long-range diffusion. No solution energy was checked.", "known_errors": "Sites differ, so in nitrides and carbides a case's mean solution energy has a standard error of about 0.24 eV (34% of its typical size), and its mean barrier one of 0.23 eV (18%). In other hosts those are 0.16 eV (26%) and 0.18 eV (16%). A missed path leaves a barrier too high, and a missed site leaves a solution energy too high and usually its barrier too low. A settling of the glass that no run exposed counts as binding, and leaves a solution energy too low. The later rounds of the search lowered the first round's top by over 0.1 eV in 161 of 791 voids. In 5% of hops the motion across the top is chiefly the host's, so the barrier of the guest's own step may differ. In 15 cases, a search twice as hard from another seed moved 90 solution energies by a mean of 0.24 eV (31% of their mean size): 22 down and 14 up by over 0.1 eV, and at worst by 2.0. It moved 88 barriers by a mean of 0.29 eV (22% of their mean size): 22 down and 24 up by over 0.1 eV, and at worst by 2.5. It moved those 15 cases' mean barriers by a mean of 0.16 eV (12% of their mean size). Going from the one k-point to the mesh moved 1309 barriers of voids and vacancies by a mean of 0.05 eV (5% of their mean size), and a 3×3×3 mesh then moved 16 voids' barriers by a mean of 0.02 eV (1% of their mean size). VASP's r²SCAN, on the same structures, differed from 23 barriers by a mean of 0.005 eV (0.5% of their mean size). The test of a top's order left 13 voids' barriers unchanged, 12 of them in metallic glasses. Three more, in trial cells of nitrides, gave no comparison, as the repeat found a lower start. No larger cell was tried.", "the_host": {"cells": "3 periodic cells with no surface, chosen from four or five for a low energy and no strong Bragg peak, though so small a cell can be partly ordered or demixed. Learned potentials quenched them from the melt (NEP89, under 1 GPa, at about 800 K/ps; PET-MAD-S 1.6 at about 400 K/ps), with springs to keep hot anions from pairing. The learned PET-MAD-S 1.6 annealed each briefly and kept whichever of 370 or more local disturbances, swaps of unlike atoms among them, lowered it, and r²SCAN relaxed it to about zero stress. Such a glass can still settle further, and a deposited film can be more porous, less pure or crystalline.", "atoms_in_a_cell": {"C": 28, "N": 28, "Ta": 56}, "in_r²SCAN_without_spin": {"density_g_cm3": 13.26, "one_cell's_rough_bulk_modulus_GPa": 240, "states_at_the_Fermi_level_per_eV_and_atom": 0.29, "mean_Bader_charges_e": {"C": -1.75, "N": -1.7, "Ta": 1.73}}}, "over_the_voids": {"solution_energy_eV": {"count": 6, "mean": {"r²SCAN": 0.65, "PBEsol": 0.14, "RPBE": 0.62}, "r²SCAN's_range": [-1.16, 1.7], "r²SCAN's_standard_error": 0.43, "methods'_agreement_beyond_0.05_eV": {"on_each_member's_sign": {"agree": 4, "disagree": 2}, "on_each_pair's_order": {"agree": 14, "disagree": 0, "too_close_to_tell": 1}}}, "barrier_eV": {"count": 6, "mean": {"r²SCAN": 2.46, "PBEsol": 2.52, "RPBE": 2.28}, "r²SCAN's_range": [1.23, 3.9], "r²SCAN's_standard_error": 0.4, "methods'_agreement_beyond_0.05_eV": {"on_each_member's_sign": {"agree": 6, "disagree": 0}, "on_each_pair's_order": {"agree": 14, "disagree": 1}}}, "top_over_the_element_eV": {"count": 6, "mean": {"r²SCAN": 3.11, "PBEsol": 2.66, "RPBE": 2.9}, "r²SCAN's_range": [2.5, 4.27], "r²SCAN's_standard_error": 0.29, "methods'_agreement_beyond_0.05_eV": {"on_each_member's_sign": {"agree": 6, "disagree": 0}, "on_each_pair's_order": {"agree": 13, "disagree": 2}}}}, "voids": [{"cell": 1, "solution_energy_eV": {"r²SCAN": 1.27, "PBEsol": 0.51, "RPBE": 1.2}, "barrier_eV": {"r²SCAN": 1.23, "PBEsol": 0.99, "RPBE": 1.03}, "top_over_the_element_eV": {"r²SCAN": 2.5, "PBEsol": 1.49, "RPBE": 2.22}, "end_over_start_eV": {"r²SCAN": 0.47, "PBEsol": 0.86, "RPBE": 0.53}, "log10_of_the_hop's_rate_per_s": {"100 °C": {"r²SCAN": -3.8, "PBEsol": -0.4, "RPBE": -1.0, "spread": 3.4}, "400 °C": {"r²SCAN": 3.9, "PBEsol": 5.8, "RPBE": 5.5, "spread": 1.9}}, "in_r²SCAN": {"start's_distance_from_the_void_Å": 0.2, "at_the_start": {"neighbours": {"C": {"count": 2, "shortest_Å": 2.2, "mean_Å": 2.24}, "N": {"count": 3, "shortest_Å": 2.17, "mean_Å": 2.23}, "Ta": {"count": 8, "shortest_Å": 2.59, "mean_Å": 2.88}}, "charge_e": 0.76, "volume_Å³": 14.8, "moment_μB": 0.0, "atoms_near": "N -1.21 -1.69 -0.64; C 1.11 -0.98 1.63; N -0.86 0.52 -1.98; C 1.79 0.48 -1.33; N -1.79 0.89 1.14; Ta 0.50 -1.25 -2.21; Ta -2.11 1.58 -0.88; Ta 2.61 -1.03 0.08; Ta -0.72 -0.23 2.73; Ta 1.06 2.49 -1.13; Ta -0.15 -2.75 1.13; Ta -2.78 -0.98 0.75; Ta -0.62 2.61 1.55"}, "host_atoms_displaced_over_1_Å_at_the_start": {}, "rise_in_the_cell's_pressure_on_insertion_GPa": 0.43, "estimated_change_at_a_relaxed_volume_eV": {"solution_energy": -0.01, "barrier": 0.01}, "at_the_top": {"neighbours": {"C": {"count": 3, "shortest_Å": 2.06, "mean_Å": 2.2}, "N": {"count": 1, "shortest_Å": 2.5, "mean_Å": 2.5}, "Ta": {"count": 10, "shortest_Å": 2.58, "mean_Å": 3.01}}, "charge_e": 0.48, "volume_Å³": 15.6, "moment_μB": 0.0, "atoms_near": "C 0.25 -1.65 1.20; C 0.81 0.01 -2.00; C 2.13 0.35 1.05; N -2.44 0.13 0.54; Ta 1.85 -1.72 -0.55; Ta 0.05 2.14 -1.62; Ta -1.60 2.08 1.09; Ta 1.01 -0.28 2.80; Ta -0.61 -1.66 -2.42; Ta -1.77 -0.78 2.32; Ta 1.37 2.42 1.44; Ta 2.66 0.99 -1.46; N -0.57 1.22 2.97; Ta -2.85 0.80 -1.37; C -0.12 3.32 0.19; Ta -1.03 -3.21 0.54; N -2.19 -2.42 -1.13; N -1.91 -0.11 -2.88; C 3.25 1.18 0.71"}, "moving_most_across_the_top": "N, 2.5 Å from the guest", "at_the_end": {"neighbours": {"C": {"count": 3, "shortest_Å": 2.01, "mean_Å": 2.14}, "Ta": {"count": 9, "shortest_Å": 2.53, "mean_Å": 3.02}}, "charge_e": 0.52, "volume_Å³": 16.0, "moment_μB": 0.0}, "jump_Å": 1.89, "neighbours_left_behind": 6, "other_atoms_that_moved_over_1_Å": [], "band": [[0.0, 0.0], [0.3, 0.3], [0.7, 0.92], [1.1, 1.08], [1.1, 1.18], [1.1, 1.28], [1.3], [1.6, 1.21], [1.8, 0.79], [1.9, 0.6], [1.9, 0.46]], "other_bands'_tops_eV": ["3.34", "2.25 (to no well)", "3.33 (to no well)", "3.23 (unfinished)", "3.63 (unfinished)"], "moved_with_spin": false, "rise_in_the_cell's_pressure_from_start_to_top_GPa": -0.72}}, {"cell": 1, "doubts": ["Some of these results are doubtful; see the notes after them."], "solution_energy_eV": {"r²SCAN": 0.57, "PBEsol": -0.14, "RPBE": 0.61}, "barrier_eV": {"r²SCAN": 3.07, "PBEsol": 3.32, "RPBE": 2.89}, "top_over_the_element_eV": {"r²SCAN": 3.64, "PBEsol": 3.17, "RPBE": 3.49}, "end_over_start_eV": {"r²SCAN": 1.82, "PBEsol": 2.11, "RPBE": 1.62}, "log10_of_the_hop's_rate_per_s": {"100 °C": {"r²SCAN": -28.6, "PBEsol": -31.9, "RPBE": -26.1, "spread": 5.8}, "400 °C": {"r²SCAN": -9.8, "PBEsol": -11.7, "RPBE": -8.5, "spread": 3.2}}, "host_settled_by_eV": {"r²SCAN": 1.5}, "in_r²SCAN": {"start's_distance_from_the_void_Å": 0.8, "at_the_start": {"neighbours": {"C": {"count": 2, "shortest_Å": 2.1, "mean_Å": 2.12}, "N": {"count": 4, "shortest_Å": 2.16, "mean_Å": 2.24}, "Ta": {"count": 11, "shortest_Å": 2.72, "mean_Å": 3.1}}, "charge_e": 1.5, "volume_Å³": 11.7, "moment_μB": 0.0, "atoms_near": "C 1.45 -0.81 -1.28; C 0.81 -0.78 1.81; N -1.70 0.66 1.16; N 0.95 1.88 0.60; N -1.26 0.87 -1.63; N -1.52 -1.82 -0.27; Ta -0.02 2.49 -1.11; Ta -0.19 -2.57 1.17; Ta 2.51 -1.26 0.52; Ta 0.51 0.26 -2.89; Ta 2.63 1.18 -0.77; Ta -2.26 -0.86 -1.90; Ta -0.84 -0.04 2.96; Ta 1.95 1.03 2.24; Ta -0.85 2.75 1.79; Ta -3.10 1.61 -0.45"}, "host_atoms_displaced_over_1_Å_at_the_start": {"C": 3, "N": 6, "Ta": 5}, "rise_in_the_cell's_pressure_on_insertion_GPa": 0.64, "estimated_change_at_a_relaxed_volume_eV": {"solution_energy": 0.05, "barrier": 0.07}, "at_the_top": {"neighbours": {"C": {"count": 3, "shortest_Å": 1.93, "mean_Å": 2.2}, "N": {"count": 1, "shortest_Å": 2.25, "mean_Å": 2.25}, "Ta": {"count": 8, "shortest_Å": 2.47, "mean_Å": 2.94}}, "charge_e": 0.86, "volume_Å³": 14.0, "moment_μB": 0.0, "atoms_near": "C 1.46 1.27 -0.03; C 0.53 -2.03 0.77; N -1.95 -0.40 1.04; C -1.05 -0.02 -2.19; Ta -0.90 -2.08 -0.98; Ta -0.38 -0.98 2.45; Ta -2.58 0.50 -0.67; Ta 0.37 1.94 -1.88; N -1.48 2.32 -0.56; Ta 2.32 0.38 1.73; C 0.61 0.88 2.88; Ta 1.93 -2.30 -0.92; Ta 3.01 0.30 -1.37; Ta 0.79 -0.52 -3.46"}, "moving_most_across_the_top": "Ta, 2.7 Å from the guest", "at_the_end": {"neighbours": {"C": {"count": 3, "shortest_Å": 1.96, "mean_Å": 2.1}, "Ta": {"count": 8, "shortest_Å": 2.51, "mean_Å": 2.84}}, "charge_e": 0.36, "volume_Å³": 15.9, "moment_μB": 0.0}, "jump_Å": 2.83, "neighbours_left_behind": 12, "other_atoms_that_moved_over_1_Å": [], "band": [[0.0, 0.0], [0.2, 0.7], [0.6, 1.37], [1.4, 2.87], [1.7, 2.78], [1.7, 2.66], [1.9, 2.97], [2.1, 2.86], [2.5, 2.03], [2.8, 1.78], [2.8, 1.79]], "band's_warnings": ["neb_end_point"], "other_bands'_tops_eV": ["2.98", "2.98", "4.18 (unfinished)", "5.25 (unfinished)"], "moved_with_spin": false, "rise_in_the_cell's_pressure_from_start_to_top_GPa": 1.65}, "notes_on_the_results": {"doubts": ["The host settled by 1.5 eV around this guest, so its cell is no longer quite the one that other guests met."]}}, {"cell": 2, "solution_energy_eV": {"r²SCAN": 0.18, "PBEsol": -0.31, "RPBE": 0.05}, "barrier_eV": {"r²SCAN": 2.38, "PBEsol": 3.04, "RPBE": 2.36}, "top_over_the_element_eV": {"r²SCAN": 2.55, "PBEsol": 2.74, "RPBE": 2.41}, "end_over_start_eV": {"r²SCAN": 2.06, "PBEsol": 2.56, "RPBE": 1.96}, "log10_of_the_hop's_rate_per_s": {"100 °C": {"r²SCAN": -19.2, "PBEsol": -28.2, "RPBE": -19.0, "spread": 9.2}, "400 °C": {"r²SCAN": -4.7, "PBEsol": -9.6, "RPBE": -4.5, "spread": 5.1}}, "in_r²SCAN": {"start's_distance_from_the_void_Å": 0.5, "at_the_start": {"neighbours": {"C": {"count": 3, "shortest_Å": 2.17, "mean_Å": 2.22}, "N": {"count": 1, "shortest_Å": 2.06, "mean_Å": 2.06}, "Ta": {"count": 11, "shortest_Å": 2.66, "mean_Å": 3.03}}, "charge_e": 0.57, "volume_Å³": 14.7, "moment_μB": 0.0}, "host_atoms_displaced_over_1_Å_at_the_start": {}, "rise_in_the_cell's_pressure_on_insertion_GPa": 1.75, "estimated_change_at_a_relaxed_volume_eV": {"solution_energy": 0.01, "barrier": -0.15}, "at_the_top": {"neighbours": {"C": {"count": 1, "shortest_Å": 2.25, "mean_Å": 2.25}, "N": {"count": 1, "shortest_Å": 1.98, "mean_Å": 1.98}, "Ta": {"count": 11, "shortest_Å": 2.55, "mean_Å": 3.14}}, "charge_e": 0.12, "volume_Å³": 18.7, "moment_μB": 0.0, "atoms_near": "N -1.68 1.05 -0.05; C 2.12 0.57 -0.49; Ta 1.73 0.78 1.69; Ta 0.30 -2.44 -0.90; Ta -2.63 -0.74 -0.81; Ta -0.59 2.75 1.13; Ta 1.43 2.18 -1.55; C 0.43 0.88 -2.96; Ta 1.98 -0.62 -2.43; Ta -2.37 0.85 2.05; Ta -1.81 -2.33 1.40; Ta 1.25 -2.22 2.28; N -1.83 -2.85 -0.61; C -0.29 1.67 3.01; Ta 3.43 -0.99 0.19"}, "moving_most_across_the_top": "the guest", "at_the_end": {"neighbours": {"C": {"count": 1, "shortest_Å": 2.05, "mean_Å": 2.05}, "N": {"count": 1, "shortest_Å": 1.95, "mean_Å": 1.95}, "Ta": {"count": 9, "shortest_Å": 2.56, "mean_Å": 2.91}}, "charge_e": 0.06, "volume_Å³": 17.3, "moment_μB": 0.0}, "jump_Å": 2.48, "neighbours_left_behind": 8, "other_atoms_that_moved_over_1_Å": ["C 2.2", "C 2.1", "Ta 1.8"], "band": [[0.0, 0.0], [0.2, 0.97], [0.1, 0.66], [0.6, 1.59], [1.2, 1.18], [2.0, 2.29], [2.5, 2.02]], "other_bands'_tops_eV": ["2.61", "3.98", "4.01", "4.56", "4.57 (unfinished)"], "moved_with_spin": false, "rise_in_the_cell's_pressure_from_start_to_top_GPa": 2.26}}, {"cell": 2, "solution_energy_eV": {"r²SCAN": 1.7, "PBEsol": 1.52, "RPBE": 1.7}, "barrier_eV": {"r²SCAN": 2.57, "PBEsol": 2.44, "RPBE": 2.17}, "top_over_the_element_eV": {"r²SCAN": 4.27, "PBEsol": 3.96, "RPBE": 3.87}, "end_over_start_eV": {"r²SCAN": 1.29, "PBEsol": 1.14, "RPBE": 1.03}, "log10_of_the_hop's_rate_per_s": {"100 °C": {"r²SCAN": -21.8, "PBEsol": -20.1, "RPBE": -16.4, "spread": 5.4}, "400 °C": {"r²SCAN": -6.1, "PBEsol": -5.2, "RPBE": -3.1, "spread": 3.0}}, "in_r²SCAN": {"start's_distance_from_the_void_Å": 0.1, "at_the_start": {"neighbours": {"C": {"count": 2, "shortest_Å": 2.32, "mean_Å": 2.44}, "N": {"count": 2, "shortest_Å": 2.18, "mean_Å": 2.18}, "Ta": {"count": 9, "shortest_Å": 2.62, "mean_Å": 2.95}}, "charge_e": 0.29, "volume_Å³": 15.9, "moment_μB": 0.0}, "host_atoms_displaced_over_1_Å_at_the_start": {}, "rise_in_the_cell's_pressure_on_insertion_GPa": 1.94, "estimated_change_at_a_relaxed_volume_eV": {"solution_energy": 0.0, "barrier": -0.1}, "at_the_top": {"neighbours": {"C": {"count": 2, "shortest_Å": 2.21, "mean_Å": 2.23}, "N": {"count": 2, "shortest_Å": 2.02, "mean_Å": 2.38}, "Ta": {"count": 11, "shortest_Å": 2.49, "mean_Å": 3.18}}, "charge_e": 0.34, "volume_Å³": 17.4, "moment_μB": 0.0, "atoms_near": "N -0.09 -1.12 1.68; C -0.87 1.93 -0.63; C 0.51 1.91 -1.08; Ta 2.04 1.20 0.77; Ta -0.96 0.60 -2.44; N 2.57 -0.95 0.07; Ta -2.06 0.20 1.87; Ta -1.43 -2.29 -0.94; Ta 1.70 -2.45 1.14; Ta 0.60 0.04 3.18; N -2.63 -1.67 0.90; Ta 0.12 3.19 0.83; Ta 1.96 1.06 -2.46; C 1.06 2.13 2.38; N -0.07 -3.43 0.43; C -1.12 -1.40 -2.96; C -3.26 1.31 0.53"}, "moving_most_across_the_top": "N, 2.7 Å from the guest", "at_the_end": {"neighbours": {"C": {"count": 3, "shortest_Å": 2.05, "mean_Å": 2.32}, "N": {"count": 2, "shortest_Å": 2.05, "mean_Å": 2.12}, "Ta": {"count": 10, "shortest_Å": 2.53, "mean_Å": 3.09}}, "charge_e": 0.84, "volume_Å³": 14.8, "moment_μB": 0.0}, "jump_Å": 2.42, "neighbours_left_behind": 7, "other_atoms_that_moved_over_1_Å": ["Ta 1.4"], "band": [[0.0, 0.0], [0.1, 0.44], [0.6, 1.89], [1.0, 2.33], [1.4, 2.54], [1.6, 2.5], [1.7, 2.28], [2.0, 1.26], [2.4, 0.72], [2.4, 1.04], [2.4, 1.24]], "band's_warnings": ["neb_end_point"], "other_bands'_tops_eV": ["3.20", "2.71 (unfinished)", "3.02 (unfinished)", "3.25 (unfinished)", "3.65 (unfinished)"], "moved_with_spin": false, "rise_in_the_cell's_pressure_from_start_to_top_GPa": 1.64}}, {"cell": 3, "solution_energy_eV": {"r²SCAN": -1.16, "PBEsol": -1.37, "RPBE": -1.06}, "barrier_eV": {"r²SCAN": 3.9, "PBEsol": 3.62, "RPBE": 3.68}, "top_over_the_element_eV": {"r²SCAN": 2.73, "PBEsol": 2.25, "RPBE": 2.62}, "end_over_start_eV": {"r²SCAN": 3.6, "PBEsol": 3.64, "RPBE": 3.44}, "log10_of_the_hop's_rate_per_s": {"100 °C": {"r²SCAN": -39.8, "PBEsol": -36.1, "RPBE": -36.8, "spread": 3.7}, "400 °C": {"r²SCAN": -16.0, "PBEsol": -14.0, "RPBE": -14.4, "spread": 2.0}}, "host_settled_in_another_run_by_eV": {"r²SCAN": 0.38}, "in_r²SCAN": {"start's_distance_from_the_void_Å": 0.3, "at_the_start": {"neighbours": {"C": {"count": 3, "shortest_Å": 2.11, "mean_Å": 2.16}, "N": {"count": 1, "shortest_Å": 2.23, "mean_Å": 2.23}, "Ta": {"count": 10, "shortest_Å": 2.74, "mean_Å": 2.97}}, "charge_e": 0.58, "volume_Å³": 14.8, "moment_μB": 0.0, "atoms_near": "C -0.19 -1.87 0.95; C 0.54 -0.63 -2.01; C -1.37 1.57 -0.75; N 2.20 -0.37 -0.03; Ta -2.11 1.17 1.28; Ta 2.16 1.25 -1.31; Ta -0.06 -2.59 -1.12; Ta -2.26 -0.17 -1.73; Ta 1.01 1.82 1.99; Ta -0.23 -0.71 2.82; Ta -0.27 1.55 -2.60; Ta 1.98 -2.07 1.09; Ta -2.40 -1.98 0.77; Ta -0.29 3.39 -0.20; C -0.72 1.48 3.18"}, "host_atoms_displaced_over_1_Å_at_the_start": {"N": 1}, "rise_in_the_cell's_pressure_on_insertion_GPa": 1.82, "estimated_change_at_a_relaxed_volume_eV": {"solution_energy": -0.05, "barrier": 0.01}, "at_the_top": {"neighbours": {"C": {"count": 3, "shortest_Å": 2.04, "mean_Å": 2.33}, "N": {"count": 2, "shortest_Å": 2.18, "mean_Å": 2.41}, "Ta": {"count": 8, "shortest_Å": 2.62, "mean_Å": 3.0}}, "charge_e": 0.83, "volume_Å³": 15.2, "moment_μB": 0.0, "atoms_near": "C -1.55 0.15 -1.32; N 0.97 0.89 1.73; C 1.08 -1.93 0.42; Ta 1.20 2.32 0.23; N 1.55 -0.15 -2.14; C -1.16 -1.03 2.22; Ta 2.66 -0.46 -0.34; Ta -1.02 -2.49 0.54; Ta 1.01 -1.07 2.51; Ta -0.28 -0.81 -2.86; Ta -3.03 0.74 0.10; Ta -1.34 2.54 -1.23; C -2.12 2.51 0.81; C 2.42 -2.18 1.01; C -1.34 -2.76 -1.63"}, "moving_most_across_the_top": "the guest", "at_the_end": {"neighbours": {"C": {"count": 1, "shortest_Å": 2.02, "mean_Å": 2.02}, "N": {"count": 1, "shortest_Å": 2.1, "mean_Å": 2.1}, "Ta": {"count": 10, "shortest_Å": 2.49, "mean_Å": 3.08}}, "charge_e": 0.2, "volume_Å³": 17.6, "moment_μB": 0.0}, "jump_Å": 2.86, "neighbours_left_behind": 9, "other_atoms_that_moved_over_1_Å": ["C 1.8", "C 1.2"], "band": [[0.0, 0.0], [0.0, 0.28], [0.1, 0.8], [0.5, 1.96], [1.2, 3.26], [1.9, 3.95], [2.4, 3.75], [2.9, 3.79], [2.9, 3.48]], "other_bands'_tops_eV": ["4.05", "4.27 (unfinished)", "4.43 (unfinished)", "4.49 (unfinished)", "4.65 (unfinished)", "4.94 (unfinished)"], "moved_with_spin": false, "rise_in_the_cell's_pressure_from_start_to_top_GPa": -0.19}}, {"cell": 3, "solution_energy_eV": {"r²SCAN": 1.34, "PBEsol": 0.65, "RPBE": 1.24}, "barrier_eV": {"r²SCAN": 1.6, "PBEsol": 1.68, "RPBE": 1.56}, "top_over_the_element_eV": {"r²SCAN": 2.94, "PBEsol": 2.33, "RPBE": 2.8}, "end_over_start_eV": {"r²SCAN": -1.51, "PBEsol": -1.15, "RPBE": -1.44}, "log10_of_the_hop's_rate_per_s": {"100 °C": {"r²SCAN": -8.7, "PBEsol": -9.8, "RPBE": -8.1, "spread": 1.7}, "400 °C": {"r²SCAN": 1.2, "PBEsol": 0.6, "RPBE": 1.5, "spread": 0.9}}, "in_r²SCAN": {"start's_distance_from_the_void_Å": 0.2, "at_the_start": {"neighbours": {"C": {"count": 2, "shortest_Å": 2.2, "mean_Å": 2.35}, "N": {"count": 3, "shortest_Å": 2.05, "mean_Å": 2.13}, "Ta": {"count": 9, "shortest_Å": 2.71, "mean_Å": 2.96}}, "charge_e": 1.04, "volume_Å³": 13.1, "moment_μB": 0.0, "atoms_near": "N -0.89 -0.56 1.76; N -1.63 1.43 -0.05; N 1.46 -1.35 0.91; C 1.50 1.26 -0.99; C -1.68 -1.36 -1.28; Ta 0.08 -1.01 -2.51; Ta -0.28 2.29 -1.45; Ta -1.08 -2.42 0.69; Ta 1.02 0.15 2.56; Ta 2.89 -0.11 -0.08; Ta 1.56 2.45 0.93; Ta -2.51 0.64 1.63; N -0.60 0.90 -2.90; N 2.07 -1.33 -1.89; N -0.05 2.12 2.43; Ta -2.56 0.68 -1.93; Ta 1.70 -2.90 -0.64"}, "host_atoms_displaced_over_1_Å_at_the_start": {}, "rise_in_the_cell's_pressure_on_insertion_GPa": 1.15, "estimated_change_at_a_relaxed_volume_eV": {"solution_energy": -0.03, "barrier": 0.01}, "at_the_top": {"neighbours": {"C": {"count": 2, "shortest_Å": 2.19, "mean_Å": 2.19}, "N": {"count": 3, "shortest_Å": 2.02, "mean_Å": 2.18}, "Ta": {"count": 9, "shortest_Å": 2.7, "mean_Å": 3.13}}, "charge_e": 1.24, "volume_Å³": 13.6, "moment_μB": 0.0, "atoms_near": "N 1.84 -0.66 -0.54; N -0.99 1.22 -1.30; C 1.10 1.85 0.40; C -1.91 -1.04 -0.27; N 1.14 -0.78 2.06; Ta -0.49 -1.43 -2.23; Ta 1.41 -2.40 0.48; Ta -1.32 -1.69 1.87; Ta 2.62 0.57 1.11; Ta -0.62 2.86 -0.12; Ta -2.94 1.18 -0.39; N -1.27 0.08 2.93; N -2.10 2.21 1.18; N 1.26 -0.23 -3.09; Ta 2.80 0.67 -1.79"}, "moving_most_across_the_top": "Ta, 2.7 Å from the guest", "at_the_end": {"neighbours": {"C": {"count": 1, "shortest_Å": 1.99, "mean_Å": 1.99}, "N": {"count": 3, "shortest_Å": 2.01, "mean_Å": 2.26}, "Ta": {"count": 10, "shortest_Å": 2.79, "mean_Å": 3.18}}, "charge_e": 0.97, "volume_Å³": 16.1, "moment_μB": 0.0}, "jump_Å": 2.67, "neighbours_left_behind": 8, "other_atoms_that_moved_over_1_Å": ["Ta 2.9"], "band": [[0.0, 0.0], [0.3, 0.13], [0.3, 0.03], [0.4, 0.31], [0.7, 0.76], [1.1, 0.95], [1.4, 1.6], [1.8, 1.14], [2.4, 0.06], [2.6, -1.17], [2.7, -1.59]], "other_bands'_tops_eV": ["2.89 (unfinished)", "3.89 (unfinished)", "5.34 (unfinished)"], "moved_with_spin": false, "rise_in_the_cell's_pressure_from_start_to_top_GPa": -0.12}}], "run_times": ["a search for paths on the learned potential PET-MAD-S 1.6 (113 atoms): 4,794 s on 16 vCPUs (AMD EPYC).", "r²SCAN relaxations and elastic bands in our DFT code, for a guest in a void, 14 runs (113 atoms): 18 to 190 s each on one H200.", "searches for saddles and their ends with a learned potential, and not DFT, 9 runs (113 atoms): 68 to 142 s each on one shared H100.", "searches for lower electronic states, and single points in r²SCAN, PBEsol and RPBE, in our DFT code, 6 runs (112 to 113 atoms): 37 to 114 s each on one H200.", "a search for paths on the learned potential PET-MAD-S 1.6, 5 runs (113 atoms): 981 to 2,070 s each on 4 vCPUs (AMD EPYC, Intel Xeon).", "r²SCAN relaxations and elastic bands in our DFT code, for a guest in a void, 9 runs (113 atoms): 53 to 120 s each on one H100.", "searches for lower electronic states, and single points in r²SCAN, PBEsol and RPBE, in our DFT code, 4 runs (112 to 113 atoms): 44 to 125 s each on one H100.", "r²SCAN relaxation of an element's crystal in our DFT code (1 atoms): 9 s on 8 vCPUs (AMD EPYC).", "PBEsol relaxation of an element's crystal in our DFT code (1 atoms): 7 s on 8 vCPUs (AMD EPYC).", "RPBE relaxation of an element's crystal in our DFT code (1 atoms): 8 s on 8 vCPUs (AMD EPYC)."]}